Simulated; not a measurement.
{"formula": "Ca3RhGa3Ge2", "space_group": "P-62m", "property": "relaxed structure and formation energy", "method": {"name": "r²SCAN", "program": "dft", "known_error": "On alloys and other crystals with few anions or none in our tests, it missed measured formation enthalpies by 0.05 eV per atom and volumes by 1.5% on average. Its competing phases and elements may have used any of our builds. Put on one zero, their energies agreed within 0.13 meV per atom in nine of ten, but about one magnetic run in fifty ended in another state."}, "notes": ["A learned potential took the relaxation's first steps, and DFT finished it. No distortion of lower symmetry was looked for, except any that an order of spins or orbitals brings, so the crystal may be unstable against one.", "The hull is built from a list of measured and predicted phases of these elements, in the same method. Most of those were relaxed by a learned potential and then loosely by DFT, which in a few left the potential's cell as it was.", "In our tests the cohesive energies of 22 transition metals missed by 0.4 eV per atom on average, and a compound carries its elements' errors in proportion.", "The states at the Fermi level are averaged over about 0.1 eV.", "The formation energy is relative to fcc Ca, fcc Rh, α-Ga and diamond Ge.", "Our list of phases has no other structure of this formula, so none was compared."], "values": {"formation_energy_eV_per_atom": -0.661, "energy_above_hull_meV_per_atom": 56, "cohesive_energy_eV_per_atom": 3.77, "band_gap_eV": 0.0, "states_at_fermi_level_per_eV_per_atom": 0.63, "unenhanced_sommerfeld_coefficient_mJ_per_K2_per_mol_of_atoms": 1.48, "density_g_per_cm3": 5.32, "volume_Å3_per_atom": 20.03, "magnetic_order": "none", "dimensions_of_bonding": 3, "is_polar": false, "nearest_neighbours_Å": {"Rh–Ga": 2.69, "Ga–Ge": 2.73, "Ca–Rh": 2.9}, "neighbours": {"Ca": "1 Rh at 2.90 Å, 4 Ge at 3.01 Å, 6 Ga (2 at 3.26 and 4 at 3.32 Å) and 4 Ca at 3.59 Å", "Rh": "6 Ga at 2.69 Å and 3 Ca at 2.90 Å", "Ga": "2 Rh at 2.69 Å, 2 Ge at 2.73 Å, 2 Ga at 2.75 Å and 6 Ca (2 at 3.26 and 4 at 3.32 Å)", "Ge": "3 Ga at 2.73 Å and 6 Ca at 3.01 Å"}, "shortest_distances_of_other_pairs_Å": {"Ge–Ge": 3.99}, "lowest_mixture_of_other_formulas": [{"formula": "Ca3Ga2Ge2", "space_group": "Immm", "share_of_atoms": 0.636, "formation_energy_eV_per_atom": -0.706, "structure_is_by_analogy": true}, {"formula": "Ca2Rh3Ga9", "space_group": "C2/c", "share_of_atoms": 0.141, "formation_energy_eV_per_atom": -0.653, "structure_is_from": "Alexandria"}, {"formula": "CaRh2Ga3", "space_group": "P6/mmm", "share_of_atoms": 0.121, "formation_energy_eV_per_atom": -0.723, "structure_is_by_analogy": true}, {"formula": "CaRh2Ge2", "space_group": "I4/mmm", "share_of_atoms": 0.101, "formation_energy_eV_per_atom": -0.867, "structure_is_from": "the Materials Project"}], "energy_above_that_mixture_meV_per_atom": 56}, "structure": {"cell": {"a": 6.917, "c": 4.35}, "sites": [["Ca", "3f", 0.419, 0, 0], ["Rh", "1a", 0, 0, 0], ["Ga", "3g", 0.7701, 0, 0.5], ["Ge", "2d", "1/3", "2/3", 0.5]], "relaxed_in": "r²SCAN", "before_relaxation": {"source": "a calculated one from the Alexandria database", "space_group": "P-62m", "cell": {"a": 6.982, "c": 4.373}, "sites": [["Ca", "3f", 0.4192, 0, 0], ["Rh", "1a", 0, 0, 0], ["Ga", "3g", 0.7689, 0, 0.5], ["Ge", "2d", "1/3", "2/3", 0.5]]}}, "notes_on_the_results": {"notes": ["No moments survive from a start with parallel spins."]}, "run_times": {"relaxation_and_ground_state": ["The learned potential PET-MAD, first guess at the structure, which DFT may not use (9 atoms): 12 s on 4 vCPUs (AMD EPYC).", "r²SCAN single point, 4 runs (9 atoms): from 12 s (200 k-points, light settings) to 26 s (588 k-points) on 4 vCPUs (AMD EPYC), summing to 76 s.", "r²SCAN relaxation (9 atoms, 243 k-points, 5 steps): 27 s on 4 vCPUs (AMD EPYC).", "r²SCAN single point with band energies (9 atoms, 324 k-points, bands at 130 k-points): 12 s on 16 vCPUs (AMD EPYC).", "Together these used 11 vCPU-minutes."]}}